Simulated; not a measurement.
{"formula": "TlNpNbO6", "space_group": "P-31c", "property": "refractive index and optical absorption", "method": {"name": "r²SCAN by independent particles, moved to HSE06's gap, without excitons, local fields, phonons or spin–orbit coupling", "program": "dft", "known_error": "We have no test on magnets, and in our tests on 54 other crystals with direct gaps over 1.2 eV, it missed the refractive index measured below the gap by 3% on average."}, "notes": ["In a magnet one shift for all transitions is crude, and those within an ion's own shell, which colour many such crystals, are missing. With Tl and Np, spin–orbit coupling could lower the edge by anything from almost nothing to about 1.2 eV, and no value from this spectrum is corrected for that. If p, d or f levels of Tl and Np form a band edge, spin–orbit coupling mixes them, which can brighten a weak or forbidden transition, though not one that parity forbids, and can shrink the spread between polarisations. r²SCAN misplaces the f levels of Np, so the transitions from or to them are unreliable.", "Spin–orbit coupling, which is left out, splits a partly filled f shell, and may change the gap and this spectrum markedly.", "The onsets share the error of HSE06's gap. We have no test on such magnets, and in our tests on four magnetic dioxides of actinides HSE06 missed the measured gap by 0.3 eV on average.", "The remaining notes are on the crystal's structure and ground state.", "A partly filled 5f shell has several states in r²SCAN, and a calculation can end in one that is up to 0.1 eV per atom above the lowest, with another gap and another ranking of the magnetic orders.", "The ground state's moments on neptunium are the spins alone, without the orbital moments that spin–orbit coupling brings. The real moments on neptunium, and their order, may be quite different, or they may vanish.", "r²SCAN puts the filled 5f levels of neptunium too high and the empty ones too low, so the real gap may be much wider than r²SCAN's, as it was by 1.5 to 2 eV in our tests of three dioxides.", "With spin–orbit coupling a gap in r²SCAN is usually too narrow, so it needn't be nearer the real one than the gap without.", "r²SCAN can choose the wrong magnetic order, or give one to a crystal that really has none."], "caution": "The crystal's structure or ground state is in some doubt; see the notes after the results.", "structure": {"cell": {"a": 5.53, "c": 11.976}, "sites": [["Tl", "2b", 0, 0, 0], ["Np", "2c", "1/3", "2/3", 0.25], ["Nb", "2d", "2/3", "1/3", 0.25], ["O", "12i", 0.009, 0.3894, 0.6596]], "relaxed_in": "r²SCAN", "starting_structure": "a calculated one from the Alexandria database"}, "values": {"refractive_index_at_long_wavelengths": 2.14, "electronic_permittivity": 4.6, "refractive_index_at_589_nm": 2.24, "refractive_index_at_589_nm_by_polarisation": {"across c": 2.32, "along c": 2.08}, "birefringence_at_long_wavelengths": 0.21, "birefringence_at_589_nm": 0.241, "abbe_number": 15, "onset_of_direct_absorption_at_1_per_μm_eV": 3.03, "onset_above_band_gap_eV": 0.44, "onset_of_direct_absorption_at_10_per_μm_eV": 3.65, "direct_absorption_at_589_nm_per_μm": 0, "efficiency_of_an_ideal_solar_cell_0.5_μm_thick_by_direct_absorption_percent": 3.2}, "ground_state": {"method": "r²SCAN", "program": "dft", "energy_above_hull_meV_per_atom": 68, "magnetic_order": "ferromagnetic", "kind_of_order_is_decided_in_this_method": false}, "notes_on_the_results": {"notes": ["Every transition is moved up by 1.09 eV, which makes the least direct gap 2.88 eV, as in HSE06. The band gap in HSE06 is 2.60 eV, and without phonons nothing is absorbed between the two.", "The transition across r²SCAN's least direct gap, at Γ, is forbidden or nearly so: its Kane energy 2|p|²/m is under 0.01 eV. The first transition at that point whose mean Kane energy is 1 eV or more lies 1.88 eV higher.", "Some polarisation reaches 1 per μm at 3.01 eV, and at 3.44 eV all of them do, a spread of 0.43 eV. By axis, it is first reached at 3.44 eV across c and 3.01 eV along c. In between, the strongest absorption falls back to 0.24 per μm, at 3.28 eV.", "Up to 10 eV, the mean ε₂, smoothed by 0.1 eV, has peaks of 1.8 at 3.8 eV, 5.7 at 5.7 eV and 4.5 at 7.9 eV.", "Sunlight (AM1.5G) offers 5.1 mA/cm² above the band gap of 2.60 eV, of which a film 500 nm thick on a mirror, with no reflection at its front, absorbs 1.5 by direct transitions. With only the radiative loss of a perfect absorber with that gap, a film's efficiency would be 3.2%.", "The remaining notes are on the crystal's structure and ground state.", "The magnetic order is undecided, since the lowest states are too close to rank with confidence.", "The gap depends on the order: in r²SCAN and on the same k-points, another state, with opposed spins and no net moment, has a gap that is 0.12 eV wider."]}, "run_times": {"this_property": ["HSE06 single point, 2 runs (18 atoms, 32 k-points, spin-polarised): 2.3 to 2.5 min each on 16 vCPUs (Intel Xeon).", "PBEsol+U single point, 2 runs (18 atoms, 12 k-points, spin-polarised): 15 to 16 s each on 4 vCPUs (Intel Xeon).", "PBEsol+U search for the lowest filling of the orbitals (18 atoms, 12 k-points, spin-polarised, light settings): 2.5 min on 4 vCPUs (Intel Xeon).", "r²SCAN single point with independent-particle optics, 2 runs (18 atoms, 192 k-points, spin-polarised): 49 s (1 k-point for the optics, 62 empty bands) and 8.8 min (98 empty bands, k·p interpolation between the k-points) on 16 vCPUs (Intel Xeon).", "Together these used 4.0 vCPU-hours."]}}